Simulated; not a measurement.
{"formula": "PrAuSb2", "space_group": "P4/nmm", "property": "optical response and colour of a metal", "method": {"name": "r²SCAN+rVV10", "program": "our DFT code", "known_error": "In our tests on 21 metals, its reflectance near 633 nm missed the measured one by 4 percentage points in the median, but by 19 to 28 in copper, TiN and AuAl₂, and in an earlier test by 38 in VN."}, "notes": ["The spectrum is that of independent particles, without local fields or spin–orbit coupling. The free electrons' damping isn't calculated, but taken as 0.1 eV. The transitions between bands are smeared by 0.1 eV, and their lifetimes, which would smooth peaks and dips, are left out.", "A reflectance is a flat surface's at normal incidence, and the colour is that of its mirror reflection in daylight. They and ε are means over polarisations. The film is free-standing and has that mean ε, and the sunlight is AM1.5G. The sphere is far smaller than the wavelength, and a value for a range is a mean over photon energy. The dip is the lowest clear local minimum from 390 to 750 nm, and its place is only rough.", "The lowest plasmon is taken as the first energy at which ε₁ rises through zero with an ε₂ under 2, or under 5 if that zero is sharp. The strongest peak of energy loss can lie far higher. Over 8 eV ε₁ often grazes zero, so the plasmon can be many eV wide, and another zero could have counted. Its energy hasn't been tested against measurement.", "The remaining notes are on the crystal's structure and ground state.", "Pr is calculated as trivalent, with its 4f electrons held in the core, so their moment and levels are left out. Its PAW file is pslibrary's, regenerated with an added f projector that was set by agreement with VASP.", "The ground state's values with spin–orbit coupling are our DFT code's without it, plus the changes that VASP finds in r²SCAN, since our DFT code can't add it with our PAW files that hold 4f electrons in the core."], "values": {"unscreened_plasma_energy_of_free_electrons_eV": 4.72, "least_unscreened_plasma_energy_over_polarisations_eV": 2.07, "polarisation_of_plasmon_and_onset": "across c", "lowest_plasmon_eV": 14.26, "interband_onset_eV": null, "reflectance_percent": {"450 nm": 56, "550 nm": 55, "633 nm": 53, "650 nm": 52}, "permittivity_at_633_nm": {"ε1": 6.9, "ε2": 23}, "dip_in_reflectance": {"wavelength_nm": 690, "reflectance_percent": 51}, "interband_ε2": {"0.5 eV": 20, "0.75 eV": 24, "1 eV": 18, "1.25 eV": 19, "1.5 eV": 20, "2 eV": 23, "3 eV": 17, "5 eV": 6.9}, "colour_CIELAB": {"L*": 79, "a*": -1, "b*": -1, "C*": 1}, "sunlight_absorbed_by_an_opaque_piece_percent": 43, "daylight_through_a_10_nm_film_percent": 19, "width_of_hyperbolic_range_eV": 0.09, "absorption_of_a_small_sphere_in_water_um2_per_um3": {"400 to 700 nm": 12, "700 to 1350 nm": 5.2}, "mean_interband_ε2_from_800_to_2500_nm": 21}, "structure": {"origin_choice": 2, "cell": {"a": 4.403, "c": 10.494}, "sites": [["Pr", "2c", 0.25, 0.25, 0.2564], ["Au", "2a", 0.75, 0.25, 0], ["Sb", "2b", 0.75, 0.25, 0.5], ["Sb", "2c", 0.25, 0.25, 0.8286]], "relaxed_in": "r²SCAN+rVV10", "starting_structure": "a calculated one from the Materials Project"}, "ground_state": {"method": "r²SCAN+rVV10", "program": "our DFT code", "energy_above_hull_meV_per_atom": 31, "magnetic_order_without_4f_moments": "none"}, "notes_on_the_results": {"notes": ["The free electrons' plasma energy is 4.72 eV (5.6 across c and 2.1 along c). The plasmon is given for light polarised across c, where the crystal conducts best. That polarisation's ε₁ first rises through zero at 1.54 eV, but with an ε₂ of 20 that is too damped to count as a plasmon. The lowest zero that is sharp, or has little loss, is the plasmon at 14.26 eV.", "Up to 8 eV, the mean ε₂ of the transitions between bands has a local peak of 24 at 2.1 eV. For light polarised across c, the ε₂ of the transitions between bands is already over 1 at 0.3 eV, the lowest energy that is looked at, so no onset is given. A clear window, in which it stays under 1 just above the plasmon, is looked for only where the plasmon lies under 5 eV.", "At 633 nm, depending on the polarisation, it reflects 54% across c and 50% along c, a contrast of 3 points by the unrounded values.", "The absorption of a small sphere of it in water has no strong, clear peak between 0.5 and 5 eV, but rises to 77 μm² per μm³ by 5 eV. The sphere's plasmon needs ε₁ near −3.5 and a small ε₂.", "From 0.69 eV to 0.78 eV the crystal is hyperbolic: ε₁ is negative for one polarisation and positive for another, and in both larger in size than ε₂. The loss matters least at 0.69 eV, where ε is −43 + 43i across c and 14 + 14i along c. Its lower end is set by the positive ε₁, and just beyond it ε is 14 + 14i along c. Its upper end is set by the negative ε₁, and just beyond it ε is −34 + 34i across c.", "r²SCAN+rVV10 puts the filled d bands of Au too high, so any transitions from them begin too low, in a true metal by some tenths of an eV. The 4f electrons of Pr are held in the core, so every transition from or to them is missing."]}, "run_times": {"this_property": ["Our DFT code, r²SCAN+rVV10 single point with independent-particle optics (8 atoms, 294 k-points, 67 empty bands): 18 min on 4 vCPUs (AMD EPYC)."]}}